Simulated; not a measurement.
{"molecule": "In(OEt)3", "what": "The cross section and rate for the ionisation of triethoxoindium by electrons, with its polarisability, in the gas", "formula": "C6H15InO3", "ligands": {"OEt": "ethoxo"}, "about": "Each species is calculated as one molecule in vacuum, in its lowest form found. Molecules are chosen to fill series, and some have never been made.", "series": ["The ions of M(OEt)3, in the gas", "The ions of InX3, in the gas", "The ions of InH₃₋ₙ(OEt)ₙ, in the gas", "The ions of InMe₃₋ₙ(OEt)ₙ, in the gas", "The ions of InCl₃₋ₙ(OEt)ₙ, in the gas", "The ions of In(OEt)ₙ, in the gas"], "method": {"structure": "The lowest form found of the neutral, a singlet, from starts that the learned potential OrbMol-v2 proposed. It was relaxed in ωB97X-D3(BJ), in PySCF.", "cross_section": "The binary-encounter-Bethe (BEB) model of Kim and Rudd (Phys. Rev. A 50, 3954), a formula with no fitted constant, on the binding and kinetic energies of Hartree–Fock orbitals from PySCF 2.15.1. Those are in def2-TZVP. The level with the largest share (86%) of the orbital that ωB97X-D3(BJ)'s ion lacks is moved to ωB97M-V's vertical ionisation energy, as is any that lies above that, and the others keep Hartree–Fock's energies, which are often too deep. The rates depend strongly on those levels, so they're rougher than the peak. It's the total over all the ions that a collision gives, but leaves out excitation followed by autoionisation. Orbitals of like energies are listed together. Atoms beyond Ne have that basis uncontracted, and SBKJC core potentials, after Huo and Kim (Chem. Phys. Lett. 319, 576). Ionisation from those cores is left out.", "on_G₀W₀'s_levels": "The same sum, on ωB97X-D3(BJ)'s orbitals in that basis, with their binding energies from PySCF's G₀W₀ (density-fitted, by analytic continuation), and with no level moved. Each estimates a band of the photoelectron spectrum, without spin–orbit coupling, though beyond about 20 eV a real band often breaks up into satellites. Levels that DFT puts deeper than 40 eV only keep DFT's energies, and are marked so. A level's make-up is Löwdin's, in the free atoms' orbitals.", "dipole_and_polarisability": "ωB97M-V without its VV10 term, in PySCF, with all electrons in x2c-TZVPPall and diffuse functions. The polarisability is the electronic part alone, from the dipole in small static fields."}, "checks_against_measurements": ["On 13 measured peak cross sections of main-group molecules (etchants, CO2 and halides of Si, Ga, Ge and Sn), BEB on Hartree–Fock's levels is off by a mean of 1.54 Å² (20.6%), and it misses the limits that were set beforehand (20% in values, 50% in their differences, and 85% of those with the right sign). Its mean signed error is -9.8%, and its largest is 3.71 Å². Its differences between related molecules are 38% off, and 10 of the 11 that are clearly not zero have the right sign. On those 13, BEB on G₀W₀'s levels is off by 22.7%, and misses the limits too. On 7 more (alcohols, oxides of nitrogen and C2H2), which are too few to judge, the two are off by 12.5% and 20.6%, or 16.1% and 19.5% with a rough value for SiMe4.", "The rates, and the cross sections away from the peak, aren't checked.", "On 240 measured photoelectron bands up to 20 eV, of 50 small closed-shell molecules with no metal (matched in order), G₀W₀ is off by a mean of 0.24 eV (1.6%) and at most 1.0 eV, which passes the limit of 3% that was set beforehand. On 58 measured first bands of closed shells, many with heavy atoms, G₀W₀ is off by a mean of 0.15 eV (1.3%) and at most 0.5 eV, which passes the limit of 3% that was set beforehand. Radicals' aren't checked.", "On 16 measured polarisabilities (of hydrides, halides, three metallocenes and OsO4), ωB97M-V is off by a mean of 0.31 Å³ (3.6%), which passes the limit of 6% that was set beforehand, as do its trends. It had no case like this one, so this counts as unchecked."], "vertical_ionisation_energy_eV": {"ωB97M-V": 9.63, "PBE0-D3(BJ)": 9.13, "r²SCAN-D4": 8.65, "B2GP-PLYP-D3(BJ)": 9.71}, "Hartree–Fock_orbitals_[binding_eV,kinetic_eV,electrons]": [[11.4, 54.0, 8, "moved to the ionisation energy"], [11.8, 50.2, 2], [12.2, 46.3, 2], [14.0, 35.4, 6], [14.3, 33.6, 6], [15.3, 44.8, 4], [15.9, 41.2, 2], [16.6, 37.3, 6], [17.5, 30.4, 6], [22.3, 40.2, 6], [26.9, 54.1, 4], [27.0, 46.9, 2], [28.5, 112.7, 10], [35.6, 69.3, 6], [97.8, 89.5, 6], [145.0, 59.6, 2], [306.0, 436.0, 12], [558.6, 794.5, 6]], "BEB_cross_section_Å²": {"10 eV": 0.148, "12 eV": 1.01, "15 eV": 2.84, "20 eV": 7.67, "30 eV": 15.4, "50 eV": 22.6, "70 eV": 24.6, "100 eV": 24.6, "200 eV": 20.3, "500 eV": 12.4, "1000 eV": 7.61}, "its_peak": {"eV": 82, "Å²": 24.9}, "BEB_rate_coefficient_for_Maxwellian_electrons_m³_per_s": {"kT = 2 eV": {"value": 5.3e-16, "with_the_methods'_highest_and_lowest_ionisation_energies": [5.1e-16, 9.1e-16]}, "kT = 3 eV": {"value": 4.3e-15, "with_the_methods'_highest_and_lowest_ionisation_energies": [4.2e-15, 6e-15]}, "kT = 5 eV": {"value": 2.8e-14, "with_the_methods'_highest_and_lowest_ionisation_energies": [2.8e-14, 3.4e-14]}, "kT = 10 eV": {"value": 1.5e-13, "with_the_methods'_highest_and_lowest_ionisation_energies": [1.5e-13, 1.7e-13]}}, "on_G₀W₀'s_levels": {"G₀W₀_levels_[binding_eV,kinetic_eV,electrons,make-up]": [[9.9, 58.2, 4, "74% O 2p"], [10.2, 57.6, 4, "66% O 2p"], [10.4, 52.7, 2, "62% O 2p"], [11.1, 49.6, 2, "45% O 2p, 24% C 2p"], [13.0, 36.6, 4, "44% C 2p, 32% H 1s"], [13.4, 33.4, 8, "48% C 2p, 34% H 1s"], [14.1, 44.7, 4, "53% C 2p, 32% O 2p"], [14.7, 38.0, 2, "49% C 2p, 26% O 2p"], [15.3, 37.7, 6, "48% C 2p, 25% O 2p"], [16.1, 29.1, 4, "56% C 2p, 23% H 1s"], [16.3, 33.5, 2, "45% C 2p, 24% O 2p"], [19.9, 42.9, 4, "31% H 1s, 30% C 2s"], [20.2, 40.6, 2, "30% C 2s, 29% H 1s"], [23.5, 64.6, 4, "34% C 2s, 26% In 4d"], [23.6, 54.3, 2, "42% C 2s, 22% H 1s"], [24.9, 92.1, 4, "66% In 4d"], [24.9, 119.7, 4, "98% In 4d"], [25.0, 104.4, 2, "80% In 4d"], [30.0, 69.3, 6, "62% O 2s"], [85.5, 89.8, 6, "100% In 4p", "DFT's"], [128.6, 60.4, 2, "99% In 4s", "DFT's"], [280.0, 435.5, 12, "99% C 1s", "DFT's"], [522.4, 793.9, 6, "100% O 1s", "DFT's"]], "BEB_cross_section_Å²": {"10 eV": 0.00916, "12 eV": 0.905, "15 eV": 3.22, "20 eV": 8.9, "30 eV": 17.5, "50 eV": 25.2, "70 eV": 27.2, "100 eV": 27.0, "200 eV": 22.2, "500 eV": 13.4, "1000 eV": 8.26}, "its_peak": {"eV": 80, "Å²": 27.4}, "BEB_rate_coefficient_for_Maxwellian_electrons_m³_per_s": {"kT = 2 eV": 5.3e-16, "kT = 3 eV": 4.6e-15, "kT = 5 eV": 3.2e-14, "kT = 10 eV": 1.8e-13}, "agreement": "Its first level, at 9.94 eV, is 3% above ωB97M-V's vertical ionisation energy. Its peak is 10% above that on Hartree–Fock's levels, and its rate at kT = 3 eV is 8% above theirs."}, "in_ωB97M-V": {"dipole_moment_D": 0.14, "mean_polarisability_Å³": 18.2}, "atoms_in_ωB97X-D3(BJ)_Å": "In 0.000 0.000 0.000; C -1.473 -0.714 2.840; C -2.295 -0.951 1.581; O -1.904 -0.117 0.501; H -1.535 0.343 3.146; H -0.413 -0.977 2.673; H -1.836 -1.335 3.675; H -3.360 -0.735 1.784; H -2.232 -2.018 1.292; C -1.403 1.249 -2.678; C -0.363 2.129 -1.998; O 0.602 1.382 -1.273; H -0.914 0.524 -3.350; H -2.002 0.697 -1.931; H -2.104 1.852 -3.277; H 0.187 2.712 -2.758; H -0.870 2.858 -1.337; C 3.228 0.209 0.681; C 2.666 -1.181 0.415; O 1.290 -1.291 0.746; H 4.307 0.248 0.464; H 3.080 0.486 1.738; H 2.735 0.963 0.042; H 3.204 -1.927 1.027; H 2.836 -1.454 -0.645", "run_times": ["ωB97X-D3(BJ) relaxations of a neutral species, with its vibrations, and its single points in four functionals and with spin–orbit coupling, and its ions at that structure, its Hartree–Fock orbitals and its dipole in small fields, in PySCF (25 atoms): 1,363 s on 16 vCPUs (AMD EPYC).", "ωB97X-D3(BJ) single points of a neutral and its cation, with the neutral's Hartree–Fock orbitals and G0W0 levels, in PySCF (25 atoms): 186 s on 16 vCPUs (AMD EPYC)."]}